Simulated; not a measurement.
{"formula": "CaAl2O4", "space_group": "Pnma", "property": "spin–orbit splittings at the band edges", "method": {"name": "r²SCAN with spin–orbit coupling", "program": "dft", "known_error": "In our tests on 11 semiconductors with no atom heavier than tellurium, r²SCAN's split-off energies were typically 5% under the measured ones (in Carrier and Wei, arXiv:cond-mat/0403409), while its gaps are usually too narrow, and its spin splittings have had only one test against measurement (Sakano et al., arXiv:1205.3005)."}, "notes": ["The bands, and so the gap, were made self-consistent with spin–orbit coupling, with no atom moved.", "The crystal has an inversion, which with time reversal keeps every level twofold, so no band's spins are split.", "The remaining notes are on the crystal's structure and ground state.", "The measured crystal that matches it was made under high pressure, and may be only metastable at normal pressure.", "A real form can lie above another if it is made at high pressure or temperature. DFT can also misrank two forms, as r²SCAN puts rutile above anatase, and hcp Co above bcc.", "The gap in r²SCAN is typically 20 to 30% too narrow, by our tests."], "caution": "The crystal's structure or ground state is in some doubt; see the notes after the results.", "structure": {"cell": {"a": 8.906, "b": 2.867, "c": 10.312}, "sites": [["Ca", "4c", 0.2421, 0.25, 0.1559], ["Al", "4c", 0.0617, 0.25, 0.3891], ["Al", "4c", 0.0814, 0.25, 0.8973], ["O", "4c", 0.0774, 0.25, 0.5719], ["O", "4c", 0.2967, 0.25, 0.8466], ["O", "4c", 0.3857, 0.25, 0.5196], ["O", "4c", 0.4738, 0.25, 0.2845]], "relaxed_in": "r²SCAN", "starting_structure": "a measured one from the Crystallography Open Database"}, "values": {"r²SCAN_gap_without_the_coupling_eV": 5.47, "r²SCAN_gap_with_the_coupling_eV": 5.47, "valence_top_at": "Γ", "conduction_bottom_at": "Γ", "valence_spin_splitting_meV": 0, "valence_spin_splitting_coefficient_α_eV_Å": 0, "conduction_spin_splitting_meV": 0, "conduction_spin_splitting_coefficient_α_eV_Å": 0}, "ground_state": {"method": "r²SCAN", "program": "dft", "energy_above_hull_meV_per_atom": 31, "magnetic_order": "none"}, "notes_on_the_results": {"notes": ["Without the coupling, neither edge is a threefold level that lies clear of the other bands, so no split-off energy is given.", "The remaining notes are on the crystal's structure and ground state.", "The crystal lies 31 meV per atom above another structure of this formula, one from the Materials Project in space group P2_1/m."]}, "run_times": {"this_property": ["r²SCAN+SOC single point with band energies (28 atoms, 40 k-points, with a search for the band edges): 4.8 min on 16 vCPUs (AMD EPYC)."]}}